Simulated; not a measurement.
{"formula": "RbCu2SnCl8", "space_group": "P-1", "property": "relaxed structure and formation energy", "method": {"name": "r²SCAN+rVV10", "program": "dft"}, "notes": ["The values with spin–orbit coupling rest on a further run, with no atom moved and the spins started along c. All the others leave it out.", "The hull is built from a list of measured and predicted phases of these elements, in the same method. Most of those were relaxed by a learned potential and then loosely by DFT, which in a few left the potential's cell as it was.", "In our tests the cohesive energies of 22 transition metals missed by 0.4 eV per atom on average, and a compound carries its elements' errors in proportion.", "A label such as Cl1 counts that element's sites, in the structure's order.", "The formation energy is relative to bcc Rb, fcc Cu, grey Sn and Cl₂ molecules.", "Our list of phases has no other structure of this formula, so none was compared.", "r²SCAN binds monovalent Cu in halides too weakly against divalent Cu and the metal, by 0.3 to 0.5 eV for each Cu atom in our tests against measurement. So it makes the real CuCl, CuBr and CuI unstable, and halides with less Cu too stable.", "Its gap is called direct or indirect in the zone of the magnetic cell, which is twice as large as the crystal's primitive cell and folds its bands.", "Without a U, the gap in r²SCAN+rVV10 of a compound with moments on an open d shell can be several times too narrow.", "r²SCAN+rVV10 can choose the wrong magnetic order, or give one to a crystal that really has none."], "structure": {"cell": {"a": 6.093, "b": 6.572, "c": 8.258, "alpha": 74.99, "beta": 80.45, "gamma": 86.7}, "sites": [["Rb", "1a", 0, 0, 0], ["Cu", "2i", 0.483, 0.5207, 0.8166], ["Sn", "1g", 0, 0.5, 0.5], ["Cl", "2i", 0.091, 0.5208, 0.7804], ["Cl", "2i", 0.1738, 0.8305, 0.3656], ["Cl", "2i", 0.355, 0.3066, 0.4446], ["Cl", "2i", 0.4853, 0.238, 0.0321]], "relaxed_in": "r²SCAN+rVV10", "before_relaxation": {"source": "a calculated one from the Alexandria database", "space_group": "P-1", "cell": {"a": 6.309, "b": 6.988, "c": 8.582, "alpha": 73.58, "beta": 82.08, "gamma": 87.26}, "sites": [["Rb", "1a", 0, 0, 0], ["Cu", "2i", 0.495, 0.5192, 0.8204], ["Sn", "1g", 0, 0.5, 0.5], ["Cl", "2i", 0.1195, 0.4933, 0.7711], ["Cl", "2i", 0.1661, 0.8198, 0.3717], ["Cl", "2i", 0.34, 0.318, 0.4287], ["Cl", "2i", 0.4988, 0.2475, 0.0333]]}}, "values": {"formation_energy_eV_per_atom": -1.212, "energy_above_hull_meV_per_atom": 35, "cohesive_energy_eV_per_atom": 3.13, "band_gap_eV": 0.4, "gap_is_direct": false, "least_direct_gap_eV": 0.45, "density_g_per_cm3": 3.24, "volume_Å3_per_atom": 26.25, "magnetic_order": "antiferromagnetic", "kind_of_order_is_decided_in_this_method": true, "net_moment_μB_per_formula_unit": 0.0, "formation_energy_with_spin_orbit_eV_per_atom": -1.211, "band_gap_with_spin_orbit_eV": 0.4, "dimensions_of_bonding": 3, "is_polar": false, "nearest_neighbours_Å": {"Cu–Cl": 2.22, "Sn–Cl": 2.39, "Rb–Cl": 3.27}, "neighbours": {"Rb": "10 Cl (8 at 3.27 to 3.50 and 2 at 3.99 Å) [2 more Cl at 4.71 Å]", "Cu": "4 Cl at 2.22 to 2.46 Å [CuCl₄, with angles of 96 to 147°]", "Sn": "6 Cl (2 at 2.39, 2 at 2.48 and 2 at 2.51 Å) [SnCl₆ octahedron]", "Cl1": "1 Cu at 2.46 Å, 1 Sn at 2.51 Å (Cu–Cl–Sn 119°) and 2 Rb at 3.46 and 3.99 Å", "Cl2": "1 Sn at 2.39 Å and 1 Rb at 3.27 Å", "Cl3": "1 Cu at 2.25 Å and 1 Sn at 2.48 Å (Cu–Cl–Sn 105°)", "Cl4": "2 Cu at 2.22 and 2.29 Å (84° apart) and 2 Rb at 3.42 and 3.50 Å"}, "shortest_distances_of_other_pairs_Å": {"Cu–Cu": 3.01, "Cu–Sn": 3.77}, "lowest_mixture_of_other_formulas": [{"formula": "Cu2SnCl6", "space_group": "R3", "share_of_atoms": 0.375, "formation_energy_eV_per_atom": -0.957, "structure_is_by_analogy": true}, {"formula": "Rb2SnCl6", "space_group": "Fm-3m", "share_of_atoms": 0.375, "formation_energy_eV_per_atom": -1.834, "structure_is_from": "the Materials Project"}, {"formula": "CuCl2", "space_group": "C2/m", "share_of_atoms": 0.25, "formation_energy_eV_per_atom": -0.804, "structure_is_from": "the Materials Project"}], "energy_above_that_mixture_meV_per_atom": 35}, "notes_on_the_results": {"notes": ["DFT reaches this structure both by itself and after a learned potential has taken the relaxation's first steps. No distortion of lower symmetry was looked for, except any that an order of spins or orbitals brings, so the crystal may be unstable against one.", "Through its 4 Cl, Cu shares an edge with 1 Cu, and corners with 2 Sn. Through its 6 Cl, Sn shares corners with 4 Cu. That count leaves out Rb."], "on_the_method": {"known_error": "On compounds with a large volume per atom in our tests, it missed measured formation enthalpies by 0.06 eV per atom and volumes by 1.7% on average. Its competing phases and elements may have used any of our builds. Put on one zero, their energies agreed within 0.13 meV per atom in nine of ten, but about one magnetic run in fifty ended in another state."}}, "run_times": {"relaxation_and_ground_state": ["The learned potential PET-MAD, first guess at the structure, which DFT may not use (12 atoms): 12 s on 4 vCPUs (Intel Xeon).", "r²SCAN+rVV10 single point, 30 runs: from 5 s (12 atoms, 32 k-points, spin-polarised) to 34 s (24 atoms, 40 k-points, spin-polarised, light settings) on 16 vCPUs, summing to 7.7 min.", "r²SCAN+rVV10 relaxation, 3 runs (12 atoms, spin-polarised): from 5 s (32 k-points, 2 steps) to 41 s (32 k-points, 6 steps) on 16 vCPUs, summing to 58 s.", "r²SCAN+rVV10 single point with band energies, 3 runs (24 atoms, spin-polarised): from 37 s (24 k-points, bands at 13 k-points) to 2.0 min (72 k-points, bands at 101 k-points) on 16 vCPUs (Intel Xeon), summing to 3.9 min.", "r²SCAN+rVV10+SOC single point with band energies (24 atoms, 24 k-points, bands at 13 k-points): 85 s on 16 vCPUs (Intel Xeon).", "Together these used 3.7 vCPU-hours."]}}